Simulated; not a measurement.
{"formula": "CoV2O6", "space_group": "C2/m", "property": "a calculation that gave no result", "of": {"calculation": "spin-polarised G₀W₀", "settings": {"start": "r²SCAN+U"}}, "method": {"name": "spin-polarised G₀W₀, for the crystal as relaxed in r²SCAN+U (U = 2.3 eV on Co and 1 eV on V)", "program": "VASP 6.6.1"}, "notes": ["The remaining notes are on the crystal's structure and ground state.", "In our tests on oxides, the gap in r²SCAN with a U missed measured ones by 0.5 eV on average, and was about as often too wide as too narrow.", "r²SCAN+U can choose the wrong magnetic order, or give one to a crystal that really has none."], "structure": {"cell": {"a": 9.272, "b": 3.464, "c": 6.698, "beta": 110.87}, "sites": [["Co", "2a", 0, 0, 0], ["V", "4i", 0.1972, 0, 0.6608], ["O", "4i", 0.0408, 0, 0.7284], ["O", "4i", 0.3065, 0, 0.4342], ["O", "4i", 0.35, 0, 0.888]], "relaxed_in": "r²SCAN+U (U = 2.3 eV on Co and 1 eV on V)", "starting_structure": "a calculated one from the Materials Project"}, "ground_state": {"method": "r²SCAN+U", "program": "our DFT code", "energy_above_hull_meV_per_atom": 0, "magnetic_order": "antiferromagnetic"}, "notes_on_the_results": {"notes": ["In VASP the d electrons didn't stay in the orbitals that they fill in the ground state."]}, "run_times": {"this_calculation": ["VASP, G₀W₀@r²SCAN+U quasiparticle energies with their ground state, 5 runs (spin-polarised): from 3.0 min (9 atoms, 3 k-points, 272 bands, 100 eV screening cutoff) to 13 min (18 atoms, 3 k-points, 528 bands, 100 eV screening cutoff) on 16 vCPUs, summing to 42 min.", "VASP, G₀W₀@r²SCAN+U quasiparticle energies with their ground state (18 atoms, 3 k-points, 1,984 bands, 260 eV screening cutoff, spin-polarised): 25 min on 32 vCPUs (AMD EPYC).", "Together these used 25 vCPU-hours."]}}